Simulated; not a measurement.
{"formula": "Sr3Al2MoO9", "space_group": "P-3m1", "property": "effective masses", "method": {"name": "r²SCAN without spin–orbit coupling or phonons, as the bare bands' conductivity masses, averaged over each edge's carriers at 300 K", "program": "The DFT code and BoltzTraP2 26.3.1", "known_error": "In our tests against HSE06 with spin–orbit coupling, r²SCAN's mean masses were 8% off for the electrons of 12 semiconductors and 13% off for the holes of nine, which were mostly too light."}, "notes": ["A carrier's mass is the harmonic mean over directions.", "The distance to the next band is the least at one k-point, among the states within 0.1 eV of the edge.", "The remaining notes are on the crystal's structure and ground state.", "The gap in r²SCAN is typically 20 to 30% too narrow, by our tests."], "structure": {"cell": {"a": 5.422, "c": 6.67}, "sites": [["Sr", "1a", 0, 0, 0], ["Sr", "2d", "1/3", "2/3", 0.3167], ["Al", "2d", "1/3", "2/3", 0.8526], ["Mo", "1b", 0, 0, 0.5], ["O", "3e", 0.5, 0, 0], ["O", "6i", 0.167, 0.833, 0.6651]], "relaxed_in": "r²SCAN", "starting_structure": "a calculated one from the Alexandria database"}, "values": {"electron_mass_mₑ": 1.5, "electron_masses_by_direction_mₑ": {"in the ab plane": 1.2, "along c": 2.9}, "electron_density_of_states_mass_mₑ": 2.6, "effective_density_of_conduction_states_at_300_K_per_cm3": 1e+20, "conduction_bottom_at": "Γ", "distance_to_the_next_conduction_band_eV": 0.07, "hole_mass_mₑ": 1.6, "hole_masses_by_direction_mₑ": {"in the ab plane": 1.2, "along c": 6.6}, "hole_density_of_states_mass_mₑ": 1.9, "effective_density_of_valence_states_at_300_K_per_cm3": 6.5e+19, "valence_top_at": "A", "distance_to_the_next_valence_band_eV": 0.05}, "ground_state": {"method": "r²SCAN", "program": "dft", "energy_above_hull_meV_per_atom": 2, "magnetic_order": "none"}, "run_times": {"this_property": ["r²SCAN single point with band energies (15 atoms, 72 k-points, bands at 50 k-points): 11 s on 4 vCPUs (AMD EPYC).", "r²SCAN single point with band energies, 4 runs (15 atoms, 72 k-points): from 8 s (bands at 254 k-points) to 13 s (bands at 320 k-points) on 16 vCPUs (AMD EPYC), summing to 44 s.", "BoltzTraP2, band interpolation and Boltzmann transport (15 atoms, 6 bands, 544 irreducible k-points): 5 s on 4 vCPUs (AMD EPYC).", "Together these used 13 vCPU-minutes."]}}